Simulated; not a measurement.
{"formula": "NaV2Br6", "space_group": "C2/m", "property": "band gap", "method": {"name": "HSE06, without phonons or spin–orbit coupling", "program": "dft", "known_error": "In our tests on 44 magnetic insulators of 3d metals, HSE06 missed the measured gap, mostly an edge of absorption, by 0.7 eV on average, and was usually too wide."}, "notes": ["The least direct gap is taken within one spin.", "HSE06 can hold up moments and open a false gap in a compound that is really a metal, as many with one d electron or a mixed valence are.", "Coordinates of k are in the reciprocal axes of the conventional cell.", "The remaining notes are on the crystal's structure and ground state.", "r²SCAN+U+rVV10 can choose the wrong magnetic order, or give one to a crystal that really has none.", "With a U, an order of the d orbitals can distort a crystal far more than it really does."], "caution": "Some of these results are doubtful; see the notes after them.", "values": {"band_gap_eV": 1.09, "gap_type": "indirect, but nearly direct", "valence_top_at": "zone-boundary point k = (0, 1, 0)", "conduction_bottom_at": "zone-boundary point k = (0, 1, 0.5)", "least_direct_gap_eV": 1.1, "least_direct_gap_at": "zone-boundary point k = (0, 1, 0)", "sizes_of_the_largest_moments_within_atomic_spheres_μB": {"V": 2.52}}, "structure": {"cell": {"a": 6.588, "b": 11.518, "c": 6.359, "beta": 90.18}, "sites": [["Na", "2a", 0, 0, 0], ["V", "4h", 0, 0.3343, 0.5], ["Br", "4i", 0.3624, 0, 0.2667], ["Br", "8j", 0.179, 0.179, 0.7314]], "relaxed_in": "r²SCAN+U+rVV10 (U = 1 eV on V)", "starting_structure": "a calculated one from the Alexandria database"}, "ground_state": {"method": "r²SCAN+U+rVV10", "program": "dft", "energy_above_hull_meV_per_atom": 23, "band_gap_eV": 0.0, "magnetic_order": "ferromagnetic", "kind_of_order_is_decided_in_this_method": false}, "notes_on_the_results": {"notes": ["Both edges belong to the majority spin.", "HSE06's state is the lower of two that were found with the d or f orbitals filled differently, by 16 meV per atom.", "The structure was relaxed as a metal's, since r²SCAN+U+rVV10 leaves it no gap.", "The remaining notes are on the crystal's structure and ground state.", "The crystal's structure is within 0.1 Å of space group P-31m.", "The crystal's relaxation began in space group P-31m with 9 atoms in the primitive cell, and didn't keep that symmetry.", "The magnetic order is undecided, since the lowest states are too close to rank with confidence.", "The crystal comes out as a metal with its U, which suits insulators: a U favours moments, and an order of charges or orbitals that would open a gap can be missed."]}, "run_times": {"this_property": ["HSE06 single point with band energies, 3 runs (9 atoms, 64 k-points, spin-polarised): from 59 s to 97 s (both of those: bands at 9 k-points) on 16 vCPUs (Intel Xeon), summing to 4.2 min.", "PBEsol+U single point, 2 runs (9 atoms, 12 k-points, spin-polarised): 7 to 8 s each on 4 vCPUs (Intel Xeon).", "PBEsol+U search for the lowest filling of the orbitals (9 atoms, 12 k-points, spin-polarised, light settings): 80 s on 4 vCPUs (Intel Xeon).", "Together these used 73 vCPU-minutes."]}}